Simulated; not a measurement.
{"formula": "Sn2TeBr2", "space_group": "R-3m", "property": "Mössbauer parameters", "of": {"nucleus": "119Sn"}, "method": {"name": "r²SCAN+rVV10", "program": "dft", "known_error": "In our tests its isomer shifts missed 27 measured ones by 0.12 mm/s on average, and its splittings were typically a quarter off, and too large for tin(II)."}, "notes": ["The parameters are for atoms at rest. Velocities are for the γ ray of 23.87 keV. The splitting has the sign of eQVzz, for the excited level's tabulated quadrupole moment Q of −132 mb (Stone, IAEA, INDC(NDS)-0833, 2021).", "The isomer shift is against CaSnO₃ or SnO₂, from the density at the nucleus by a straight line that is fitted to the measured shifts of 27 sites. How well it ranks similar crystals hasn't been tested.", "Spin–orbit coupling is left out, which can move the gradients at and beside Sn and Te. In our tests it moved some heavy elements' by next to nothing, and Bi's in Bi₂Se₃ by over half.", "The remaining notes are on the crystal's structure and ground state.", "The gap in r²SCAN+rVV10 is typically 20 to 30% too narrow, by our tests.", "With spin–orbit coupling a gap in r²SCAN+rVV10 is usually too narrow, so it needn't be nearer the real one than the gap without."], "values": {"sites": {"Sn": {"isomer_shift_mm_per_s": 3.92, "quadrupole_splitting_mm_per_s": -0.06, "Vzz_1e21_V_per_m2": 0.69, "asymmetry": 0, "Vzz_axis": "along c"}}}, "structure": {"cell": {"a": 4.389, "c": 29.721}, "sites": [["Sn", "6c", 0, 0, 0.3972], ["Te", "3a", 0, 0, 0], ["Br", "6c", 0, 0, 0.2155]], "relaxed_in": "r²SCAN+rVV10", "starting_structure": "a calculated one from the Alexandria database"}, "ground_state": {"method": "r²SCAN+rVV10", "program": "dft", "energy_above_hull_meV_per_atom": 53, "magnetic_order": "none"}, "notes_on_the_results": {"notes": ["By Löwdin's projections, Sn's valence shell holds 1.94 s and 1.67 p electrons, of which the p orbital along the axis of Vzz holds 0.55 electrons, and the two across it 0.56 each on average. These counts move charge from anions to cations, so they compare only between sites with like neighbours, and to about 0.03 electron. In our tests an imbalance of under 0.2 electron followed the gradient poorly. In a few test crystals an s electron was worth about +3.6 mm/s of shift, and a p electron −0.4."]}, "run_times": {"this_property": ["r²SCAN+rVV10 single point with electric field gradients (5 atoms, 338 k-points): 21 s on 4 vCPUs (Intel Xeon).", "r²SCAN+rVV10 single point (5 atoms, 338 k-points): 23 s on 4 vCPUs (Intel Xeon).", "Together these used 2.9 vCPU-minutes."]}}